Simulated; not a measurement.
{"property": "binding energies and charge levels of a defect pair", "host": "β-Si₃N₄", "formula": "Si3N4", "space_group": "P6_3/m", "defect": "O on a site of N next to O on a site of N", "symbol": "O_N–O_N", "method": "The defects' values and the gaps are calculated by DFT, and not measured. The main ones are the hybrid HSE06's, with PBE0's and r²SCAN's beside them where those were obtained. The program is the DFT code, a plane-wave PAW code, at 420 eV, with one mean-value k-point in each supercell. In every functional the cell is held at r²SCAN's lattice, and the host's sites and the distances between them are r²SCAN's. At each charge r²SCAN relaxed many starts in the small cell (sites, bonds made or broken, spins and random moves), and the best of those in the main cell. HSE06 then relaxed the best few at the charges that might be stable, with further starts where a carrier might settle on one atom. PBE0, whose gap is wider, relaxed HSE06's lowest states again. Charged cells have Kumagai and Oba's correction (Phys. Rev. B 89, 195205), by our own code, with the static permittivity. Band edges are the perfect crystal's in the same functional, a hybrid's from a coarse mesh plus r²SCAN's change to a fine one, and they aren't shifted to the measured gap. As a check of the size, r²SCAN's lowest structures were relaxed again in the large cell. There is no spin–orbit coupling, dispersion term or vibrational energy. Each run's spin is collinear and fixed. Open shells with no net spin were tried only on dangling bonds in a covalent crystal, or where some moments had turned over by themselves. Holes on separate anions were mostly tried only with parallel spins, so their net spin is undecided.", "known_error": "Against 60 measured levels of pairs, most of them in Si and none a deep one in an oxide, this method's HSE06 missed by 0.09 eV on average and by at most 0.42, so close levels or spins may be in the wrong order, and 14 of the 60 came out metastable or at or beyond a band's edge. Against 18 measured binding energies HSE06 missed by 0.21 eV on average and by at most 0.74, nearly always binding too strongly. Other functionals' values weren't checked against measurements. Levels in wide-gap oxides and nitrides are probably less sure, since they move with the share of exact exchange. The large cell moved about 95% of r²SCAN's levels and bindings by 0.09 eV or less, though it tends to move a layered host's further. Searching 61 defects again, with three times the random moves, found a lower state in HSE06 for 5 of them, by 0.2 to 0.5 eV, and at 7 of 183 stable charges.", "definitions": "The two parts are nearest neighbours of their kinds of site, and an interstitial lies beside its partner or on an atom beside it. A binding energy is the separate parts' energy less the pair's, so it's positive where they attract. At a fixed charge the parts share it in the cheapest way that their counted states allow, which may leave a hole (h⁺) or an electron (e⁻) to the crystal. At a given Fermi level each has its own stable charge, and electrons come and go at that level. A neutral defect is the lowest of its neutral state and its charged ones with their carriers given to the crystal, at the band's edge or self-trapped. Each charge has the lowest sites, shape and spin that were found for it, so a level may join states on unlike sites. Levels are thermodynamic. Stable charges, structures and unlabelled values are HSE06's. A level at or just beyond an edge is of a localised state, and may lie inside the real gap, above all where HSE06's is too narrow. Another functional's values are for the same charges, from its own valence band, and may lie outside its own gap. They're left out where no such state was obtained in it, or its lowest isn't counted. A state isn't counted if a carrier has over 30% of its weight spread on the far half of the atoms, so shallow, hydrogen-like levels are missing, and such a donor or acceptor shows as charged across the gap. Nor is one in which the host breaks down at an extreme charge, by joining its anions with more holes than the parts bring or by further atoms leaving their sites, though most that have a milder charge's shape do count, as do most pairs with v_O at +2. Such states weren't searched in full. A state's energy is its cell's less the perfect cell's, with its electrons exchanged at the valence band's top and no reservoir for its atoms. Its nearest atoms are in Å from its middle. An atom's moment is the spin in its share of the cell, which can be a neighbour's dangling bond's. A small v is a vacancy.", "notes_with_values_in_HSE06_unless_they_name_another_method": ["Some of these results are doubtful; see the notes after them."], "band_gap_eV": {"HSE06": 5.78, "PBE0": 6.54, "r2SCAN": 4.99}, "binding_energies": {"at_fixed_charge": [{"reaction": "O_N(+1) + O_N(+1) → O_N–O_N(+2)", "binding_eV": {"HSE06": -0.54, "PBE0": -0.55, "r2SCAN": -0.54, "r2SCAN_in_the_large_cell": -0.54}}, {"reaction": "O_N(-1) + O_N(+1) → O_N–O_N(0)", "binding_eV": {"HSE06": 1.24, "PBE0": 1.25, "r2SCAN": 1.18, "r2SCAN_in_the_large_cell": 1.19}}, {"reaction": "O_N(-1) + O_N(-1) → O_N–O_N(-2)", "binding_eV": {"HSE06": 0.6, "PBE0": 0.6, "r2SCAN": 0.61, "r2SCAN_in_the_large_cell": 0.65}}, {"reaction": "O_N(-1) + O_N(-1) + e⁻ → O_N–O_N(-3)", "binding_eV": {"HSE06": 0.92}}], "by_fermi_level_in_HSE06": [{"fermi_level": "the valence band's top", "reaction": "O_N(+1) + O_N(+1) → O_N–O_N(+2)", "binding_eV": {"HSE06": -0.54}}, {"fermi_level": "mid-gap", "reaction": "O_N(+1) + O_N(+1) → O_N–O_N(+2)", "binding_eV": {"HSE06": -0.54}}, {"fermi_level": "the conduction band's bottom", "reaction": "O_N(-3) + O_N(-3) → O_N–O_N(-3) + 3 e⁻", "binding_eV": {"HSE06": -1.46}}], "between_neutral_defects_in_HSE06": {"binding_eV": {"HSE06": 1.63}, "with_their_carriers_in_the_crystal": []}}, "stable_charges_in_HSE06": [2, 0, -2, -3], "charge_transition_levels": [{"transition": "(+2/0)", "above_valence_band_eV": {"HSE06": 3.06, "PBE0": 3.44, "r2SCAN": 2.46, "r2SCAN_in_the_large_cell": 2.45}, "below_conduction_band_in_HSE06_eV": 2.72}, {"transition": "(0/-2)", "above_valence_band_eV": {"HSE06": 4.27, "PBE0": 4.66, "r2SCAN": 3.61, "r2SCAN_in_the_large_cell": 3.59}, "below_conduction_band_in_HSE06_eV": 1.5}, {"transition": "(-2/-3)", "above_valence_band_eV": {"HSE06": 5.46, "PBE0": 5.85, "r2SCAN": 4.74, "r2SCAN_in_the_large_cell": 4.76}, "below_conduction_band_in_HSE06_eV": 0.32}], "levels_of_metastable_charges_between": [{"transition": "(+2/+1)", "above_valence_band_eV": {"HSE06": 3.8, "r2SCAN": 3.11}, "below_conduction_band_in_HSE06_eV": 1.97}, {"transition": "(+1/0)", "above_valence_band_eV": {"HSE06": 2.31, "r2SCAN": 1.81}, "below_conduction_band_in_HSE06_eV": 3.46}, {"transition": "(0/-1)", "above_valence_band_eV": {"HSE06": 4.55, "r2SCAN": 3.84}, "below_conduction_band_in_HSE06_eV": 1.23}, {"transition": "(-1/-2)", "above_valence_band_eV": {"HSE06": 4.0, "r2SCAN": 3.38}, "below_conduction_band_in_HSE06_eV": 1.78}], "parts_alone": {"O_N": {"stable_charges_in_HSE06": [1, -1, -3], "charge_transition_levels": [{"transition": "(+1/-1)", "above_valence_band_eV": {"HSE06": 3.95, "PBE0": 4.34, "r2SCAN": 3.32, "r2SCAN_in_the_large_cell": 3.32}, "below_conduction_band_in_HSE06_eV": 1.83}, {"transition": "(-1/-3)", "above_valence_band_eV": {"HSE06": 5.18, "PBE0": 5.57, "r2SCAN": 4.53, "r2SCAN_in_the_large_cell": 4.54}, "below_conduction_band_in_HSE06_eV": 0.59}], "levels_of_metastable_charges_between": [{"transition": "(+1/0)", "above_valence_band_eV": {"HSE06": 4.14, "PBE0": 4.53, "r2SCAN": 3.44, "r2SCAN_in_the_large_cell": 3.43}, "below_conduction_band_in_HSE06_eV": 1.63}, {"transition": "(0/-1)", "above_valence_band_eV": {"HSE06": 3.75, "PBE0": 4.14, "r2SCAN": 3.21, "r2SCAN_in_the_large_cell": 3.21}, "below_conduction_band_in_HSE06_eV": 2.02}, {"transition": "(-2/-3)", "above_valence_band_eV": {"HSE06": 4.42, "r2SCAN": 3.74}, "below_conduction_band_in_HSE06_eV": 1.36}]}}, "states": [{"method": "HSE06", "charge": 2, "stable_for_fermi_levels_eV": [0.0, 3.06], "net_spin_μB": 0, "structure": "One O lies on a 3-fold site of N, with 3 Si at 1.80 Å. One O lies on a 3-fold site of N, with 3 Si at 1.80 Å. Those two atoms are 2.85 Å apart.", "energy_eV": {"HSE06": -368.693}, "of_which_Kumagai_Oba_correction_eV": 0.854, "nearest_atoms": ["O 0.00 0.00 1.43", "O 0.00 0.00 -1.43", "Si 1.65 0.71 -1.47", "Si -1.44 1.08 1.47", "Si -0.21 -1.78 1.46", "Si 1.65 0.71 1.46", "Si -1.44 1.08 -1.47", "Si -0.21 -1.78 -1.47"]}, {"method": "HSE06", "charge": 1, "stable_for_fermi_levels_eV": null, "net_spin_μB": 1, "structure": "One Si lies between the sites, with 2 N at 1.71 to 1.72 Å and 1 O at 1.84 Å. One O lies on a 3-fold site of N, with 2 Si at 1.64 Å. One O lies on a 3-fold site of N, with 3 Si at 1.77 to 1.84 Å. A 4-fold site of Si is empty, 1.25 Å from the Si, 1.93 Å from the O and 1.81 Å from the O. Its largest moments, in μB, are 0.60 on Si and 0.11 on N.", "energy_eV": {"HSE06": -364.892}, "of_which_Kumagai_Oba_correction_eV": 0.203}, {"method": "HSE06", "charge": 0, "stable_for_fermi_levels_eV": [3.06, 4.27], "net_spin_μB": 0, "structure": "One O lies 0.95 Å from a 3-fold site of N, with 2 Si at 1.61 to 1.62 Å. One O lies 0.31 Å from a 3-fold site of N, with 2 Si at 1.63 to 1.66 Å. Those two atoms are 2.46 Å apart. Of the host's other atoms, these have drawn together: Si–Si from 2.91 to 2.27 Å.", "energy_eV": {"HSE06": -362.58}, "of_which_Kumagai_Oba_correction_eV": 0, "nearest_atoms": ["O -0.07 0.22 -1.21", "O 0.07 -0.22 1.21", "Si 1.19 -0.78 -1.19", "Si -1.53 0.59 -1.81", "Si 1.02 -0.70 2.44", "Si -1.43 0.46 1.00", "N -2.35 0.00 -0.41"], "next_state_found": {"method": "HSE06", "higher_by_eV": {"HSE06": 0.2}, "net_spin_μB": 0, "structure": "One Si lies between the sites, with 3 N at 1.85 to 2.26 Å and 1 O at 2.17 Å. One O lies on a 3-fold site of N, with 2 Si at 1.63 to 1.64 Å. One O lies on a 3-fold site of N, with 3 Si at 1.69 to 2.17 Å. A 4-fold site of Si is empty, 1.63 Å from the Si, 1.94 Å from the O and 1.95 Å from the O."}}, {"method": "HSE06", "charge": -1, "stable_for_fermi_levels_eV": null, "net_spin_μB": 1, "structure": "One Si lies between the sites, with 2 N at 1.84 to 1.88 Å. One O lies on a 3-fold site of N, with 2 Si at 1.63 Å. One O lies 0.37 Å from a 3-fold site of N, with 2 Si at 1.63 to 1.65 Å. A 4-fold site of Si is empty, 1.82 Å from the Si, 1.94 Å from the O and 2.05 Å from the O. Its largest moments, in μB, are 0.55 on Si.", "energy_eV": {"HSE06": -358.034}, "of_which_Kumagai_Oba_correction_eV": 0.22}, {"method": "HSE06", "charge": -2, "stable_for_fermi_levels_eV": [4.27, 5.46], "net_spin_μB": 0, "structure": "One Si lies between the sites, with 1 O at 1.65 Å, 2 N at 1.92 Å and 2 Si at 2.38 Å. One O lies between the sites, with 2 Si at 1.65 to 1.77 Å. One O lies on a 3-fold site of N, with 2 Si at 1.64 to 1.65 Å. A 4-fold site of Si is empty, 1.15 Å from the Si, 2.74 Å from the O and 1.93 Å from the O. A 3-fold site of N is empty, 1.08 Å from the Si, 2.16 Å from the O and 2.93 Å from the O. The two empty sites are 1.73 Å apart.", "energy_eV": {"HSE06": -354.037}, "of_which_Kumagai_Oba_correction_eV": 0.848, "nearest_atoms": ["Si 0.48 0.21 0.00", "O 1.85 1.13 0.00", "O -1.90 -1.51 0.00", "Si -3.14 -0.44 0.00", "Si -1.93 -3.16 -0.01", "N 0.78 -1.05 1.42", "N 0.77 -1.05 -1.42", "Si 1.84 2.89 0.00", "Si -0.36 1.79 1.57", "Si -0.36 1.79 -1.57"], "next_state_found": {"method": "HSE06", "higher_by_eV": {"HSE06": 0.61}, "net_spin_μB": 0, "structure": "One Si lies between the sites, with 2 N at 1.90 to 1.92 Å and 1 Si at 2.43 Å. One O lies on a 3-fold site of N, with 2 Si at 1.63 Å. One O lies 0.71 Å from a 3-fold site of N, with 2 Si at 1.58 to 1.70 Å. A 4-fold site of Si is empty, 1.82 Å from the Si, 1.95 Å from the O and 2.23 Å from the O."}}, {"method": "HSE06", "charge": -3, "stable_for_fermi_levels_eV": [5.46, 5.78], "net_spin_μB": 1, "structure": "One O lies between the sites, with 2 Si at 1.66 to 1.70 Å. One O lies on a 3-fold site of N, with 2 Si at 1.63 Å. A 3-fold site of N is empty, 2.10 Å from the O and 3.00 Å from the O. Those two atoms are 4.46 Å apart. Of the host's other atoms, these have drawn together: Si–Si from 3.05 to 2.35 Å and Si–Si from 3.05 to 2.35 Å. Of the host's other atoms, these have drawn apart: Si–N from 1.73 to 2.65 Å. Its largest moments, in μB, are 0.30 on Si, 0.13 on Si and 0.13 on Si.", "energy_eV": {"HSE06": -348.58}, "of_which_Kumagai_Oba_correction_eV": 1.869, "nearest_atoms": ["O 1.95 0.78 0.00", "O -1.80 -1.64 0.00", "Si 0.44 0.00 0.00", "Si -1.79 -3.28 0.00", "Si -2.99 -0.52 0.00", "Si 1.94 2.44 0.00", "Si -0.22 1.69 -1.48", "Si -0.22 1.70 1.49"], "next_state_found": {"method": "HSE06", "higher_by_eV": {"HSE06": 0.42}, "net_spin_μB": 1, "structure": "One Si lies between the sites, with 1 O at 1.64 Å and 3 N at 1.71 to 1.75 Å. One O lies between the sites, with 2 Si at 1.64 to 1.72 Å. One O lies on a 3-fold site of N, with 2 Si at 1.63 Å. A 4-fold site of Si is empty, 1.14 Å from the Si, 2.78 Å from the O and 6.55 Å from the O. A 3-fold site of N is empty, 3.88 Å from the Si, 2.28 Å from the O and 3.00 Å from the O. The two empty sites are 5.00 Å apart. Of the host's other atoms, these have drawn together: Si–Si from 3.05 to 2.36 Å and Si–Si from 3.05 to 2.35 Å. Its largest moments, in μB, are 0.31 on Si, 0.14 on Si and 0.14 on Si."}}], "search": {"charges_tried": [-6, -5, -4, -3, -2, -1, 0, 1, 2, 3, 4], "r2SCAN_relaxations_in_the_small_cell": 658, "r2SCAN_relaxations_in_the_main_cell": 67, "HSE06_relaxations": 28}, "host_crystal": {"lattice": "relaxed in r²SCAN", "primitive_cell_Å": ["0.0000 0.0000 -2.9056", "3.8027 -6.5865 0.0000", "-7.6055 0.0000 0.0000"], "atoms_Å": ["Si -4.0126 -3.9121 -2.1792", "Si 0.2099 -2.6744 -0.7264", "Si 1.3817 -5.4311 -0.7264", "Si -5.1844 -1.1554 -2.1792", "Si -2.2112 -1.5190 -2.1792", "Si -1.5916 -5.0676 -0.7264", "N -3.8027 -2.1955 -2.1792", "N 0.0000 -4.3910 -0.7264", "N -2.4278 -4.6168 -2.1792", "N -1.3750 -1.9697 -0.7264", "N -4.8211 -4.4109 -0.7264", "N 1.0184 -2.1756 -2.1792", "N 1.4094 -6.3806 -2.1792", "N -5.2121 -0.2059 -0.7264"], "static_permittivity_in_r2SCAN_xx_yy_zz": [7.7, 7.7, 7.7], "supercells": {"small": {"atoms": 84, "nearest_image_Å": 9.6}, "main": {"atoms": 168, "nearest_image_Å": 13.2, "matrix": [[0, 2, 1], [0, 1, -1], [-4, -1, 0]], "k_point": [0.105, -0.188, -0.292]}, "large": {"atoms": 336, "nearest_image_Å": 16.3}}}, "notes_on_the_results": {"notes_with_values_in_HSE06_unless_they_name_another_method": ["O_N–O_N(-2) has more of the host's atoms off their sites than at +2, so its further carriers may be held by the rearranged host as much as by the defect.", "O_N–O_N(-3) has more electrons than such parts usually hold, near the conduction band, so some may be the host's own.", "As the cell gives it, O_N–O_N would also take the charge -4 within 0.3 eV of the conduction band. That isn't counted, as those electrons may be the host's own, and so may those of any level as near to that band.", "O_N(0) has more of the host's atoms off their sites than at +1, so its further carriers may be held by the rearranged host as much as by the defect.", "O_N(-1) has more of the host's atoms off their sites than at +1, so its further carriers may be held by the rearranged host as much as by the defect.", "O_N(-3) has more of the host's atoms off their sites than at +1, so its further carriers may be held by the rearranged host as much as by the defect.", "O_N(-3) has more electrons than such parts usually hold, near the conduction band, so some may be the host's own."]}, "run_times": ["search of many r²SCAN relaxations, four at a time, in the small cell, 13 runs (84 atoms): 585 to 1,454 s each on 16 vCPUs (AMD EPYC, Intel Xeon).", "r²SCAN relaxation, in the main cell, 68 runs: 37 to 183 s each on 8 vCPUs (AMD EPYC, Intel Xeon).", "HSE06 band edges, in the primitive cell (14 atoms): 13 s on 32 vCPUs (AMD EPYC).", "r²SCAN band edges, in the primitive cell, 2 runs (14 atoms): 4 to 16 s each on 32 vCPUs (AMD EPYC).", "HSE06 relaxation, in the main cell, 29 runs: 5 to 16 s each on one H100.", "r²SCAN relaxation, in the large cell: 35 s on 32 vCPUs (AMD EPYC).", "r²SCAN relaxation, in the large cell, 5 runs: 5 to 8 s each on one H100.", "PBE0 relaxation, in the main cell, 6 runs: 5 to 7 s each on one H100.", "PBE0 band edges, in the primitive cell (14 atoms): 11 s on 32 vCPUs (AMD EPYC)."]}